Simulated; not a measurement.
{"formula": "Cs4Au2O", "space_group": "C2/m", "property": "spin–orbit splittings at the band edges", "method": {"name": "r²SCAN with spin–orbit coupling", "program": "dft", "known_error": "In our tests on 11 semiconductors with no atom heavier than tellurium, r²SCAN's split-off energies were typically 5% under the measured ones (in Carrier and Wei, arXiv:cond-mat/0403409), while its gaps are usually too narrow, and its spin splittings have had only one test against measurement (Sakano et al., arXiv:1205.3005)."}, "notes": ["The bands, and so the gap, were made self-consistent with spin–orbit coupling, with no atom moved.", "The crystal has an inversion, which with time reversal keeps every level twofold, so no band's spins are split.", "Coordinates of k are in the reciprocal axes of the conventional cell.", "The remaining notes are on the crystal's structure and ground state.", "In an intermetallic compound, boride, carbide or silicide of a transition metal, the gap in r²SCAN can be too wide as well as too narrow."], "values": {"r²SCAN_gap_without_the_coupling_eV": 0.98, "r²SCAN_gap_with_the_coupling_eV": 0.94, "valence_top_at": "zone-boundary point k = (0.5, 0.5, 0)", "conduction_bottom_at": "zone-boundary point k = (1, 0, −0.5)", "valence_spin_splitting_meV": 0, "valence_spin_splitting_coefficient_α_eV_Å": 0, "conduction_spin_splitting_meV": 0, "conduction_spin_splitting_coefficient_α_eV_Å": 0}, "structure": {"cell": {"a": 13.925, "b": 4.473, "c": 9.512, "beta": 115.53}, "sites": [["Cs", "4i", 0.0606, 0, 0.3273], ["Cs", "4i", 0.3536, 0, 0.9532], ["Au", "4i", 0.3493, 0, 0.3375], ["O", "2a", 0, 0, 0]], "relaxed_in": "r²SCAN", "starting_structure": "a calculated one from the Alexandria database"}, "ground_state": {"method": "r²SCAN", "program": "dft", "energy_above_hull_meV_per_atom": 38, "magnetic_order": "none"}, "notes_on_the_results": {"notes": ["Without the coupling, the valence edge at the zone-boundary point k = (0.5, 0.5, 0) has three levels within 252 meV. With it, the second pair of levels there lies 197 meV lower than the first, and the third 256 meV lower. The closest fit to one threefold level has a split-off energy of 27 meV. That doesn't count as a value, since unrelated levels can fit so small an energy by chance.", "Without the coupling, the conduction edge isn't a threefold level that lies clear of the other bands, so it gets no split-off energy."]}, "run_times": {"this_property": ["r²SCAN+SOC single point with band energies (7 atoms, 36 k-points, with a search for the band edges over many further k-points): 15 s on 16 vCPUs (Intel Xeon)."]}}